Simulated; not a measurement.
{"formula": "LiScIn2Cl6", "space_group": "Fm-3m", "property": "refractive index and optical absorption", "method": {"name": "r²SCAN+rVV10 by independent particles, moved to HSE06's gap, without excitons, local fields, phonons or spin–orbit coupling", "program": "dft", "known_error": "In our tests on 54 crystals with direct gaps over 1.2 eV, it missed the refractive index measured below the gap by 3% on average, while Abbe numbers were about a quarter too high, and absorption near the edge was often only half the measured."}, "notes": ["The onsets rest on HSE06's gap, which is too narrow in such halides, and leave out excitons, which lower a real edge and so take back part of that error. In our tests on five, that gap lay from 1.5 eV under the measured edge of absorption to 0.3 above it.", "The remaining notes are on the crystal's structure and ground state.", "The gap of a halide in r²SCAN+rVV10 is typically 25 to 35% too narrow, by our tests."], "structure": {"cell": {"a": 9.924}, "sites": [["Li", "4a", 0, 0, 0], ["Sc", "4b", 0.5, 0.5, 0.5], ["In", "8c", 0.25, 0.25, 0.25], ["Cl", "24e", 0.2515, 0, 0]], "relaxed_in": "r²SCAN+rVV10", "starting_structure": "a calculated one from the Open Quantum Materials Database"}, "values": {"refractive_index_at_long_wavelengths": 2.02, "electronic_permittivity": 4.07, "refractive_index_at_589_nm": 2.09, "abbe_number": 21, "onset_of_direct_absorption_at_1_per_μm_eV": 4.51, "onset_above_band_gap_eV": 0.32, "onset_of_direct_absorption_at_10_per_μm_eV": 4.64, "direct_absorption_at_589_nm_per_μm": 0, "efficiency_of_an_ideal_solar_cell_0.5_μm_thick_by_direct_absorption_percent": 0.0}, "ground_state": {"method": "r²SCAN+rVV10", "program": "dft", "energy_above_hull_meV_per_atom": 5, "magnetic_order": "none"}, "notes_on_the_results": {"notes": ["Every transition is moved up by 0.79 eV, which makes the least direct gap 4.31 eV, as in HSE06. The band gap in HSE06 is 4.19 eV, and without phonons nothing is absorbed between the two.", "The transition across r²SCAN+rVV10's least direct gap, at X, is forbidden or nearly so: its Kane energy 2|p|²/m is under 0.01 eV. The first transition at that point whose mean Kane energy is 1 eV or more lies 0.22 eV higher.", "Up to 11 eV, the mean ε₂, smoothed by 0.1 eV, has a peak of 10 at 5.7 eV.", "The remaining notes are on the crystal's structure and ground state.", "The crystal lies 5 meV per atom above another structure of this formula, one from Alexandria in space group P2_1/c."]}, "run_times": {"this_property": ["HSE06 single point with band energies (10 atoms, 3×3×3 k-mesh, bands at 3 k-points): 10 s on 16 vCPUs (AMD EPYC).", "r²SCAN+rVV10 single point with independent-particle optics (10 atoms, 4×4×4 k-mesh, 92 bands, k·p interpolation between the k-points): 31 s on 4 vCPUs (AMD EPYC).", "r²SCAN+rVV10 single point with independent-particle optics (10 atoms, 4×4×4 k-mesh, 1 k-point for the optics, 28 empty bands): 13 s on 4 vCPUs (AMD EPYC).", "Together these used 5.6 vCPU-minutes."]}}